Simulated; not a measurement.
{"formula": "C3H4AgN3", "space_group": "Pna2_1", "property": "Seebeck coefficient against doping and temperature", "of": {"carriers": "electrons"}, "method": {"name": "Boltzmann equation at a constant relaxation time, on r²SCAN's bands with spin–orbit coupling and without rVV10", "program": "The DFT code and BoltzTraP2 26.3.1", "known_error": "In our only tests with gaps over 1 eV in r²SCAN, on three oxides and TiCoSb, whose gaps reach 2.2 eV, it fell short of all 14 measured coefficients, typically by a third. Our checks add no k-points between the lines that a note describes, so a value can occasionally be off by several times what they show, above all where many bands cross near an edge, as in a supercell."}, "notes": ["Each mass is that of one parabolic band with as many electrons and the same conductivity or Seebeck coefficient.", "The values without an axis are for grains of all orientations side by side.", "While one sign of carrier conducts, the coefficient depends on how the relaxation time changes with energy, and not on its length. The second set of values has scattering in proportion to the density of states, which in doped crystals missed measurements by more, nearly always falling short, and sometimes had the wrong sign.", "Doping only moves the Fermi level in the static crystal's bands, which is crude at 10²¹ per cm³. Phonon drag and polarons are left out, and whether the crystal can be so doped or so heated isn't calculated.", "The remaining notes are on the crystal's structure and ground state.", "The gap in r²SCAN+rVV10 is typically 20 to 30% too narrow, by our tests."], "structure": {"cell": {"a": 11.099, "b": 11.024, "c": 3.505}, "sites": [["Ag", "4a", 0.1149, 0.0998, 0], ["C", "4a", 0.0702, 0.6379, 0.345], ["C", "4a", 0.1316, 0.7443, 0.5128], ["C", "4a", 0.236, 0.3598, 0.2431], ["N", "4a", 0.0765, 0.8478, 0.5953], ["N", "4a", 0.1627, 0.9233, 0.7435], ["N", "4a", 0.25, 0.7473, 0.6023], ["H", "4a", 0.014, 0.3334, 0.7122], ["H", "4a", 0.0494, 0.5699, 0.5627], ["H", "4a", 0.1284, 0.5954, 0.1331], ["H", "4a", 0.1518, 0.3954, 0.347]], "relaxed_in": "r²SCAN+rVV10", "starting_structure": "a measured one from the Crystallography Open Database"}, "values": {"net_doping_per_cm3": [1e+18, 1e+19, 1e+20, 1e+21], "seebeck_coefficient_microvolt_per_K": {"300 K": [-537, -341, -166, -81], "600 K": [-667, -470, -280, -126], "900 K": [-730, -532, -337, -155]}, "seebeck_coefficient_with_scattering_by_density_of_states_microvolt_per_K": {"300 K": [-476, -280, -100, -4], "600 K": [-572, -374, -183, -47], "900 K": [-640, -442, -248, -87]}, "seebeck_coefficient_by_axis_microvolt_per_K": {"a": {"300 K": [null, null, -169, -83], "600 K": [-671, -474, -284, -127], "900 K": [-732, -534, -338, -154]}, "b": {"300 K": [-534, -338, -160, -69], "600 K": [-652, -455, -265, -111], "900 K": [-715, -517, -322, -142]}, "c": {"300 K": [null, null, null, -106], "600 K": [null, null, -312, -157], "900 K": [-768, -570, -375, -192]}}, "conductivity_over_relaxation_time_1e18_per_ohm_m_s": {"300 K": [0.028, 0.28, 2.7, 19], "600 K": [0.022, 0.22, 2.1, 16], "900 K": [0.017, 0.17, 1.7, 14]}, "conductivity_over_relaxation_time_by_axis_1e18_per_ohm_m_s": {"a": {"300 K": [null, null, 4.6, 34], "600 K": [0.039, 0.38, 3.7, 30], "900 K": [0.031, 0.31, 3.0, 26]}, "b": {"300 K": [0.029, 0.29, 2.8, 17], "600 K": [0.021, 0.21, 2.0, 14], "900 K": [0.016, 0.16, 1.5, 12]}, "c": {"300 K": [null, null, null, 5.2], "600 K": [null, null, 0.54, 5.1], "900 K": [0.0051, 0.051, 0.51, 4.9]}}, "fermi_level_above_the_conduction_band_bottom_eV": {"300 K": [-0.09, -0.03, 0.04, 0.17], "600 K": [-0.26, -0.14, -0.02, 0.15], "900 K": [-0.46, -0.28, -0.1, 0.11]}, "conductivity_mass_in_electron_masses": {"300 K": [1.0, 1.0, 1.1, 1.5], "600 K": [1.3, 1.3, 1.3, 1.7], "900 K": [1.6, 1.6, 1.7, 2.0]}, "seebeck_mass_in_electron_masses": {"300 K": [1.4, 1.4, 1.5, 2.8], "600 K": [1.9, 1.9, 2.0, 2.4], "900 K": [2.1, 2.1, 2.1, 2.1]}, "highest_power_factor_over_relaxation_time_1e10_W_per_m_K2_s": {"300 K": 12, "600 K": 27, "900 K": 35}, "doping_at_that_power_factor_per_cm3": {"300 K": 9e+20, "600 K": 7e+20, "900 K": 8e+20}, "seebeck_coefficient_at_that_power_factor_microvolt_per_K": {"300 K": -87, "600 K": -147, "900 K": -173}, "with_a_coefficient_of_at_least_100_microvolt_per_K": {"highest_power_factor_over_relaxation_time_1e10_W_per_m_K2_s": {"300 K": 12}, "doping_at_that_power_factor_per_cm3": {"300 K": 5e+20}, "seebeck_coefficient_at_that_power_factor_microvolt_per_K": {"300 K": -100}}, "gap_of_these_bands_eV": 3.92}, "ground_state": {"method": "r²SCAN+rVV10", "program": "dft", "energy_above_hull_meV_per_atom": 216, "magnetic_order": "none"}, "notes_on_the_results": {"notes": ["The bands have a gap of 3.92 eV, against a gap of 4.02 eV without spin–orbit coupling.", "Within 0.3 eV of their bottom, the conduction bands have minima at Γ (one valley) and at the zone-boundary point k = (0, 0.5, 0.5) (one valley, shared by 2 bands, 0.13 eV higher). Here k is in the reciprocal axes of the conventional cell. Valleys with a barrier of under 15 meV between them count as one. Where two bands cross, the interpolation can make the crossing look like a valley.", "The sums count the calculated bands' states within 1.2 eV of the band edges, with BoltzTraP2's limit on the Fermi function's argument (fd._FD_XMAX) set to 60. For the second set, our script finds the mean squared velocity at each energy in bins of 0.005 meV, on up to eight randomly shifted k-meshes.", "BoltzTraP2 interpolated the bands from 418 k-points that symmetry leaves distinct, and misses further points near the edges by about 1 meV. The crystal's lattice planes lie up to 11.1 Å apart, so each k-point near a band edge was put on a line of 12 across the zone, at right angles to those planes. As a check, the sums were repeated with lines of half as many, and with a Fourier series that is smoother from one line to the next, each time with other random shifts. That changes the given tables of Seebeck coefficients and conductivities by 5% or less, with a coefficient's size taken as at least 86 μV/K and at most 500. Any that it changes by over 5%, or doesn't give, is null, as is an axis's coefficient wherever its conductivity is. So is any mass or power factor that rests on one, or itself changes by over 10%, or whose best doping isn't settled.", "The highest power factor is sought among the dopings of 10¹⁷ to 10²¹ per cm³ that give the coefficient the carriers' own sign, and leave the Fermi level within 0.5 eV of the gap. At 300 K its coefficient is under 100 μV/K in size, so the carriers' own conduction of heat would leave a poor thermoelectric.", "The remaining notes are on the crystal's structure and ground state.", "Its volume ends 8% smaller and its cell's c ends 8% shorter than in the measured structure from which it began."]}, "run_times": {"this_property": ["r²SCAN single point (44 atoms, 24 k-points): 23 s on 4 vCPUs (AMD EPYC).", "r²SCAN single point (44 atoms, 108 k-points): 26 s on 16 vCPUs (AMD EPYC).", "r²SCAN single point with band energies, 2 runs (44 atoms, 24 k-points): 16 s (bands at 26 k-points) and 34 s (bands at 63 k-points) on 16 vCPUs (AMD EPYC).", "r²SCAN+SOC single point with band energies, 3 runs (44 atoms, 24 k-points): from 29 s (bands at 36 k-points) to 4.1 min (bands at 123 k-points) on 16 vCPUs, summing to 6.0 min.", "r²SCAN+SOC single point with band energies, 2 runs (44 atoms, 24 k-points): 3.9 min (bands at 132 k-points) and 4.4 min (bands at 133 k-points) on 16 vCPUs (Intel Xeon).", "BoltzTraP2, band interpolation and Boltzmann transport, 3 runs (44 atoms, 48 bands): from 53 s to 72 s (both of those: 418 irreducible k-points) on 4 vCPUs, summing to 3.0 min.", "BoltzTraP2, band interpolation and search for valleys (44 atoms, 48 bands, 159 irreducible k-points): 2 s on 4 vCPUs (Intel Xeon).", "Together these used 4.4 vCPU-hours."]}}